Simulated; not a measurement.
{"formula": "BaLa2TiN4", "space_group": "Cmcm", "property": "Seebeck coefficient against doping and temperature", "of": {"carriers": "electrons"}, "method": {"name": "Boltzmann equation at a constant relaxation time, on HSE06's bands with spin–orbit coupling, as our own script fitted them to its levels and r²SCAN's", "program": "The DFT code and BoltzTraP2 26.3.1", "known_error": "In our only tests with gaps over 1 eV in r²SCAN, on three oxides and TiCoSb, whose gaps reach 2.2 eV, it fell short of all 14 measured coefficients, typically by a third. Our checks add no k-points between the lines that a note describes, so a value can occasionally be off by several times what they show, above all where many bands cross near an edge, as in a supercell."}, "notes": ["Each mass is that of one parabolic band with as many electrons and the same conductivity or Seebeck coefficient.", "The values without an axis are for grains of all orientations side by side.", "While one sign of carrier conducts, the coefficient depends on how the relaxation time changes with energy, and not on its length. The second set of values has scattering in proportion to the density of states, which in doped crystals missed measurements by more, nearly always falling short, and sometimes had the wrong sign.", "The highest power factor is sought among the dopings of 10¹⁷ to 10²¹ per cm³ that give the coefficient the carriers' own sign, and leave the Fermi level within 0.5 eV of the gap.", "Doping only moves the Fermi level in the static crystal's bands, which is crude at 10²¹ per cm³. Phonon drag and polarons are left out, and whether the crystal can be so doped or so heated isn't calculated.", "The remaining notes are on the crystal's structure and ground state.", "The gap in r²SCAN is typically 20 to 30% too narrow, by our tests."], "structure": {"cell": {"a": 3.668, "b": 12.77, "c": 12.498}, "sites": [["Ba", "4c", 0, 0.1021, 0.25], ["La", "8f", 0, 0.3705, 0.0391], ["Ti", "4c", 0, 0.8266, 0.25], ["N", "4a", 0, 0, 0], ["N", "4c", 0, 0.3981, 0.25], ["N", "8f", 0, 0.2582, 0.6278]], "relaxed_in": "r²SCAN", "starting_structure": "a calculated one from the Alexandria database"}, "values": {"net_doping_per_cm3": [1e+18, 1e+19, 1e+20, 1e+21], "seebeck_coefficient_microvolt_per_K": {"300 K": [-492, -300, -132, -32], "600 K": [-594, -397, -208, -64], "900 K": [-648, -450, -256, -92]}, "seebeck_coefficient_with_scattering_by_density_of_states_microvolt_per_K": {"300 K": [-399, -214, -87, -19], "600 K": [-521, -326, -152, -35], "900 K": [-583, -386, -198, -52]}, "seebeck_coefficient_by_axis_microvolt_per_K": {"a": {"300 K": [-480, -289, -128, -36], "600 K": [-589, -392, -207, -68], "900 K": [-648, -450, -258, -97]}, "b": {"300 K": [-494, -302, -132, -27], "600 K": [-591, -394, -204, -58], "900 K": [-643, -445, -251, -90]}, "c": {"300 K": [-506, -312, -137, -33], "600 K": [-602, -405, -214, -64], "900 K": [-653, -455, -260, -87]}}, "conductivity_over_relaxation_time_1e18_per_ohm_m_s": {"300 K": [0.057, 0.57, 5.7, 46], "600 K": [0.055, 0.55, 5.4, 45], "900 K": [0.052, 0.52, 5.1, 43]}, "conductivity_over_relaxation_time_by_axis_1e18_per_ohm_m_s": {"a": {"300 K": [0.066, 0.65, 6.1, 50], "600 K": [0.06, 0.59, 5.8, 49], "900 K": [0.056, 0.56, 5.5, 47]}, "b": {"300 K": [0.055, 0.55, 5.5, 40], "600 K": [0.053, 0.53, 5.2, 39], "900 K": [0.049, 0.49, 4.8, 38]}, "c": {"300 K": [0.05, 0.51, 5.4, 48], "600 K": [0.053, 0.53, 5.3, 47], "900 K": [0.051, 0.51, 5.1, 44]}}, "undoped_seebeck_coefficient_microvolt_per_K": {"900 K": -921}, "undoped_seebeck_coefficient_with_scattering_by_density_of_states_microvolt_per_K": {"900 K": -1104}, "undoped_seebeck_coefficient_by_axis_microvolt_per_K": {"a": {"900 K": -592}, "b": {"900 K": -1156}, "c": {"900 K": -1157}}, "undoped_conductivity_over_relaxation_time_1e18_per_ohm_m_s": {"900 K": 8.5e-05}, "undoped_conductivity_over_relaxation_time_by_axis_1e18_per_ohm_m_s": {"a": {"900 K": 0.00011}, "b": {"900 K": 7.3e-05}, "c": {"900 K": 7.6e-05}}, "undoped_carriers_of_each_sign_per_cm3": {"900 K": 1500000000000000.0}, "fermi_level_above_the_conduction_band_bottom_eV": {"300 K": [-0.07, -0.01, 0.08, 0.32], "600 K": [-0.21, -0.09, 0.05, 0.31], "900 K": [-0.38, -0.2, 0.0, 0.29]}, "conductivity_mass_in_electron_masses": {"300 K": [0.5, 0.5, 0.5, 0.61], "600 K": [0.51, 0.51, 0.52, 0.62], "900 K": [0.54, 0.54, 0.55, 0.65]}, "seebeck_mass_in_electron_masses": {"300 K": [0.99, 1.0, 1.1, 1.1], "600 K": [1.1, 1.1, 1.1, 1.1], "900 K": [1.1, 1.1, 1.1, 1.1]}, "highest_power_factor_over_relaxation_time_1e10_W_per_m_K2_s": {"300 K": 9.9, "600 K": 27, "900 K": 44}, "doping_at_that_power_factor_per_cm3": {"300 K": 1e+20, "600 K": 3e+20, "900 K": 4e+20}, "seebeck_coefficient_at_that_power_factor_microvolt_per_K": {"300 K": -121, "600 K": -142, "900 K": -153}, "gap_of_these_bands_eV": 1.95}, "ground_state": {"method": "r²SCAN", "program": "dft", "energy_above_hull_meV_per_atom": 35, "magnetic_order": "none"}, "notes_on_the_results": {"notes": ["The bands are r²SCAN's, corrected by a fit to HSE06's own levels at 36 k-points. Near the edges the fit misses a point that is left out of it by about 5 meV, on average.", "The bands have a gap of 1.95 eV, against a gap of 1.31 eV in r²SCAN with spin–orbit coupling. HSE06 places f bands only roughly, so these results would be unreliable if the narrow f bands of La lay near a band edge, which this calculation doesn't tell.", "The sums count the calculated bands' states within 1.2 eV of the band edges, with BoltzTraP2's limit on the Fermi function's argument (fd._FD_XMAX) set to 60. For the second set, our script finds the mean squared velocity at each energy in bins of 0.005 meV, on up to eight randomly shifted k-meshes.", "BoltzTraP2 interpolated the bands from 357 k-points that symmetry leaves distinct, and misses further points near the edges by about 1 meV. The crystal's lattice planes lie up to 12.5 Å apart, so each k-point near a band edge was put on a line of 12 across the zone, at right angles to those planes. As a check, the sums were repeated with lines of half as many, and with a Fourier series that is smoother from one line to the next, each time with other random shifts. That changes the given tables of Seebeck coefficients and conductivities by 3% or less, with a coefficient's size taken as at least 86 μV/K and at most 500.", "The undoped values hang on the gap, and the coefficient above all on the assumption that electrons and holes have the same relaxation time. At 900 K they hold only for a perfect crystal, since a real one's defects can outnumber so few carriers. At 300 and 600 K so few carriers cross the gap that they aren't given."]}, "run_times": {"this_property": ["r²SCAN+SOC single point with band energies, 5 runs (16 atoms, 40 k-points): from 21 s (bands at 29 k-points) to 69 s (bands at 108 k-points) on 16 vCPUs (Intel Xeon), summing to 3.0 min.", "Gaussian-process model of a hybrid's correction to the bands, 3 runs: 1 s each on 4 vCPUs (Intel Xeon), summing to 3 s.", "HSE06+SOC single point with band energies, 2 runs (16 atoms, 12 k-points, light settings): 2.4 min (bands at 12 k-points) and 3.2 min (bands at 18 k-points) on 16 vCPUs (Intel Xeon).", "r²SCAN+SOC single point with band energies, 2 runs (16 atoms, 40 k-points): 60 s (bands at 106 k-points) and 3.2 min (bands at 105 k-points) on 16 vCPUs (Intel Xeon).", "BoltzTraP2, band interpolation and Boltzmann transport, 3 runs (16 atoms, 14 bands): from 14 s (357 irreducible k-points) to 19 s (255 irreducible k-points) on 4 vCPUs (AMD EPYC), summing to 49 s.", "Together these used 3.5 vCPU-hours."]}}